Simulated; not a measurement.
{"formula": "Cr3GaC", "space_group": "Pm-3m", "property": "Bader charges", "method": {"name": "r²SCAN, with Bader's analysis of the density", "program": "our DFT code", "known_error": "In our tests on over 100 crystals, our DFT code's and VASP's mean charges of an element differed by 0.01 e in the median, and by about 0.3 e at most, in perchlorates, where our DFT code's match a calculation with all the electrons."}, "notes": ["A Bader charge is not an oxidation state: in a salt it's usually smaller, and in an alloy it also counts how the atoms share the space.", "Our own script averages the atoms' charges, and gives any maximum of the density on a bond between two like atoms of a non-metal or metalloid to those atoms.", "Electrons between the atoms, as in an electride, count as an atom's unless the density has a maximum there.", "The remaining notes are on the crystal's structure and ground state.", "r²SCAN puts the magnetic metals Cr, Fe and Co too low in energy beside many of their compounds, so one that has been made can seem unstable, most of all where that element is among its competing phases.", "r²SCAN can give a metal moments that are too large, or that the real one lacks, and can choose the wrong order."], "values": {"mean_charges_e": {"Cr": 0.81, "Ga": -0.55, "C": -1.87}, "mean_basin_volumes_Å3": {"Cr": 11.1, "Ga": 17.8, "C": 10.7}}, "structure": {"cell": {"a": 3.952}, "sites": [["Cr", "3c", 0, 0.5, 0.5], ["Ga", "1a", 0, 0, 0], ["C", "1b", 0.5, 0.5, 0.5]], "relaxed_in": "r²SCAN", "starting_structure": "a calculated one from the Alexandria database"}, "ground_state": {"method": "r²SCAN", "program": "our DFT code", "energy_above_hull_meV_per_atom": 81, "magnetic_order": "ferromagnetic"}, "run_times": {"this_property": ["Our DFT code, r²SCAN single point with Bader charges (5 atoms, 2,048 k-points, spin-polarised): 25 s on 4 vCPUs (AMD EPYC)."]}}